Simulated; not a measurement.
{"formula": "AgNbS3", "space_group": "Cmcm", "property": "lattice thermal conductivity", "of": {"temperature_K": 600}, "method": {"name": "the phonons' Boltzmann equation with three-phonon, four-phonon and isotope scattering but none by electrons, and wave-like tunnelling between branches, on forces from r²SCAN", "program": "The DFT code, phono3py 4.13 and FourPhonon 1.3, with our own scripts for the force constants", "known_error": "In our tests near 300 K, some in PBEsol, crystals that were too anharmonic for this method or had imaginary modes came out at 0.3 to 4 times the measured value."}, "notes": ["The crystal is taken as perfectly ordered, and any mixing of its elements on one kind of site, as in a solid solution, would usually lower the conductivity, and greatly if their masses differ widely.", "In r²SCAN the crystal has no gap, or one of under 0.1 eV. Heat that electrons carry, which is most of a good metal's, is left out, and so is their scattering of phonons. In our test, InAs, InSb and black phosphorus, whose calculated gaps are under 0.1 eV, came within 13% of their measured conductivities. Cu, TiC and θ-TaN came within 15% of the lattice's part in published calculations that have that scattering, but W was 4 times as high. Al was about 2 to 3.5 times as high as published even without it. TiN, HfN, TaC and NbC, which were checked for their high values, were 4 to 9 times as high as published lattice parts.", "An element's sites are numbered in the order in which the structure lists them.", "The supercells' electrons are smeared by 0.2 eV, which weakens any anomaly that comes from the Fermi surface.", "Wavevectors q are in the reciprocal axes of the conventional cell. After ≡ comes the shortest equivalent one.", "The remaining notes are on the crystal's structure and ground state.", "r²SCAN puts Cu's and Ag's filled d levels too high, so such a compound's gap is typically 0.6 to 1.1 eV too narrow, and can close."], "caution": "Some of these results are doubtful; see the notes after them.", "values": {"conductivity_W_per_m_K": null}, "structure": {"cell": {"a": 3.393, "b": 14.121, "c": 7.798}, "sites": [["Ag", "4a", 0, 0, 0], ["Nb", "4c", 0, 0.2629, 0.25], ["S", "4c", 0, 0.8977, 0.25], ["S", "8f", 0, 0.3269, 0.5703]], "relaxed_in": "r²SCAN", "starting_structure": "a calculated one from the Open Quantum Materials Database"}, "ground_state": {"method": "r²SCAN", "program": "dft", "energy_above_hull_meV_per_atom": 2, "magnetic_order": "none"}, "notes_on_the_results": {"notes": ["The conductivity isn't settled, since at 600 K the calculated widths of its phonons are on average 9.4% of their frequencies, and we trust this perturbation theory only up to 8%. Without four-phonon scattering, whose calculated rates are unsure once they are so high, the mean width would be 1.8%. The fitted force constants give no imaginary phonon.", "The solution itself came to 2.17 W/(m K), as a mean over directions. That and the figures below may be far off, and count as no values. In our tests, crystals that were too anharmonic mostly came out at 0.4 to 0.9 times their measured conductivities, but CuI at 4 times. The force constants were fitted to the forces in 128 randomly displaced supercells, without the long-range forces of Born charges, which need a gap.", "By direction, the solution came to 2.83 W/(m K) along a, 0.63 along b and 3.07 along c.", "The heat capacity is 2.16 MJ/(m³ K). In displacements as large as classical thermal motion's, the cubic forces are 21% of the harmonic ones. The strongest bonds set that figure, which says little of a loosely held atom. Over all the modes, most of which carry little heat, the phonons' widths are on average 9.4% of their frequencies, and would be 1.8% without four-phonon scattering. Four-phonon collisions make 34% of the scattering of those that carry the heat.", "Half of the heat is carried by phonons below 134 cm⁻¹, and nine tenths below 248, in a spectrum that reaches 377. Half is carried by free paths of over 4.1 nm, in modes that hold 6.2% of the heat capacity. Half is carried by phonons that are faster than 2.4 km/s, and half by those that live longer than 1.6 ps. These medians follow whichever modes still carry the heat, so more scattering can raise them. Those figures are of the mean over directions. In the worst one, half of the heat is carried by modes that hold 0.45% of the heat capacity, and the carriers' velocities have a median component that way of 1.5 km/s, and their lifetimes a median of 2.8 ps. In the best, those are 4.4%, 2.1 km/s and 1.5 ps.", "By frequency, in steps of 50 cm⁻¹ from zero, the shares of the heat are 10, 25, 24, 19, 13 and 6%, with 3% above 300. By branch, counted from the lowest at each wavevector, the first 6 carry 3, 1, 2, 1, 5 and 14%, and the other 24 together 73%.", "These are the 8 modes with the largest shares of the heat on this mesh of 1,190 wavevectors, each with its number of equivalent wavevectors, its frequency, speed and lifetime, and their joint share: branch 3 at q = (0, 1/5, 0), ×2, 21 cm⁻¹, 4.4 km/s, 23 ps, 1.2%; branch 2 at q = (0, 1/5, 0), ×2, 14 cm⁻¹, 3.0 km/s, 24 ps, 0.6%; branch 6 at q = (1/17, 4/5, 2/7), ×8, 64 cm⁻¹, 4.0 km/s, 4.2 ps, 0.6%; branch 7 at q = (2/17, 1/5, 1/7), ×8, 86 cm⁻¹, 5.5 km/s, 2.1 ps, 0.6%; branch 1 at q = (1/17, 1/5, 0), ×4, 19 cm⁻¹, 2.4 km/s, 16 ps, 0.6%; branch 2 at q = (0, 0, 1/7), ×2, 18 cm⁻¹, 2.9 km/s, 16 ps, 0.5%; branch 6 at q = (1/17, 3/5, 2/7), ×8, 64 cm⁻¹, 4.0 km/s, 3.5 ps, 0.5%; branch 7 at q = (1/17, 2/5, 1/7), ×8, 69 cm⁻¹, 4.3 km/s, 2.7 ps, 0.5%. The modes nearest Γ also stand for the longer waves that the mesh misses, so their shares, and those of the lowest frequencies, depend on the mesh. The four-phonon rates are sampled at random, so the lifetime and share of a mode that is scattered mostly that way can be far off.", "It would be 86% higher without four-phonon scattering, the same with one isotope of each element, and the same by relaxation times, which treat every collision as resisting the flow. The rise without four-phonon scattering is more than those collisions' share suggests, partly since it rests on modes with little other scattering, which are sampled coarsely. Tunnelling between modes gives 11% of it, or 0.25 W/(m K), which is left out of the shares of the heat above. In grains of 100 nm, whose walls scatter every phonon, it is 2.05 W/(m K), or 94% as much. That includes 0.25 W/(m K) of tunnelling, which was calculated again with the walls' scattering added to the modes' widths. Of the heat in those grains, tunnelling aside, half is carried below 138 cm⁻¹ and nine tenths below 250, and the lowest three branches carry 5%. With tunnelling, the conductivity within such a grain is 2.68 W/(m K) along a, 0.53 along b and 2.93 along c. Tunnelling isn't calculated again for the mean values without four-phonon scattering and with one isotope of each element, but is held at 0.25 W/(m K).", "By the fitted force constants, the lowest optical mode at Γ is 29 cm⁻¹, moving the atoms mostly along a, with 100% of its kinetic energy on Ag; and the lowest mode of the waves that double the cell, at the zone-boundary point q = (1, 0, 0) ≡ (0, 1, 0), is 26 cm⁻¹, moving the atoms mostly along a, with 50% of its kinetic energy on S (34% on S2 and 16% on S1) and 50% on Nb. Under 40 cm⁻¹ the fit can be off by tens of cm⁻¹, and can hide a weak instability. A mode can be low because its atoms are heavy, so these shares needn't show which atom is held most loosely.", "At 600 K its phonons are strongly damped. Heat then also shifts their frequencies, which is left out, and can change the value by a third or more.", "A separate calculation of its harmonic spectrum, by frozen waves, found no imaginary mode at its own wavevectors."]}, "run_times": {"this_property": ["Drawing of randomly displaced supercells: 2 s on 4 vCPUs (AMD EPYC).", "r²SCAN single point, 132 runs: from 8 s (40 atoms, 24 k-points) to 43 s (50 atoms, 36 k-points) on 16 vCPUs, summing to 43 min.", "phono3py and FourPhonon, phonon Boltzmann transport with three-phonon scattering and randomly sampled four-phonon processes, after a fit of force constants to given forces (10 atoms, 1,190 three-phonon q-points): 4.3 min on 16 vCPUs (Intel Xeon).", "Together these used 13 vCPU-hours."]}}